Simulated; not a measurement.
{"formula": "Ag(O2)F", "space_group": "C222_1", "property": "relaxed structure and formation energy", "method": {"name": "r²SCAN", "program": "dft", "known_error": "On oxides and halides in our tests, it missed measured formation enthalpies by 0.07 eV per atom and volumes by 1% on average. Its competing phases and elements may have used any of our builds. Put on one zero, their energies agreed within 0.13 meV per atom in nine of ten, but about one magnetic run in fifty ended in another state."}, "notes": ["The hull is built from a list of measured and predicted phases of these elements, in the same method. Most of those were relaxed by a learned potential and then loosely by DFT, which in a few left the potential's cell as it was.", "In our tests the cohesive energies of 22 transition metals missed by 0.4 eV per atom on average, and a compound carries its elements' errors in proportion.", "The formation energy is relative to fcc Ag, O₂ molecules and F₂ molecules.", "Where the moments lie on non-metals, the gap in r²SCAN can be far narrower than a hybrid functional's.", "r²SCAN can choose the wrong magnetic order, or give one to a crystal that really has none."], "caution": "Some of these results are doubtful; see the notes after them.", "values": {"formation_energy_eV_per_atom": -0.525, "energy_above_hull_meV_per_atom": 69, "cohesive_energy_eV_per_atom": 2.88, "band_gap_eV": 1.21, "gap_is_direct": false, "least_direct_gap_eV": 1.31, "density_g_per_cm3": 4.57, "volume_Å3_per_atom": 14.44, "magnetic_order": "antiferromagnetic", "kind_of_order_is_decided_in_this_method": true, "net_moment_μB_per_formula_unit": 0.0, "dimensions_of_bonding": 3, "is_polar": false, "nearest_neighbours_Å": {"O–O": 1.24, "Ag–O": 2.28, "Ag–F": 2.33}, "neighbours": {"Ag": "2 O at 2.28 Å and 4 F (2 at 2.33 and 2 at 2.37 Å) [AgO₂F₄ trigonal prism]", "O": "1 O at 1.24 Å and 1 Ag at 2.28 Å (O–O–Ag 120°)", "F": "4 Ag (2 at 2.33 and 2 at 2.37 Å)"}, "shortest_distances_of_other_pairs_Å": {"Ag–Ag": 3.61}, "lowest_mixture_of_other_formulas": [{"formula": "O2", "space_group": "C2/m", "share_of_atoms": 0.5, "formation_energy_eV_per_atom": -0.028, "structure_is_from": "the Materials Project"}, {"formula": "AgF", "space_group": "P6_3/mmc", "share_of_atoms": 0.5, "formation_energy_eV_per_atom": -1.159, "structure_is_from": "our own calculations"}], "energy_above_that_mixture_meV_per_atom": 69}, "structure": {"cell": {"a": 4.325, "b": 12.856, "c": 4.155}, "sites": [["Ag", "4b", 0, 0.1715, 0.25], ["O", "8c", 0.242, 0.0458, 0.546], ["F", "4b", 0, 0.7463, 0.25]], "relaxed_in": "r²SCAN", "before_relaxation": {"source": "a calculated one from the Open Quantum Materials Database", "space_group": "P2_1", "cell": {"a": 3.942, "b": 3.952, "c": 6.539, "beta": 100.74}, "sites": [["Ag", "2a", 0.233, 0, 0.2994], ["O", "2a", 0.2154, 0.6969, 0.893], ["O", "2a", 0.2716, 0.6136, 0.0875], ["F", "2a", 0.2549, 0.4282, 0.504]]}}, "notes_on_the_results": {"notes": ["DFT reaches this structure both by itself and after a learned potential has taken the relaxation's first steps. No distortion of lower symmetry was looked for, except any that an order of spins or orbitals brings, so the crystal may be unstable against one.", "The crystal's relaxation began in space group P2_1 with 8 atoms in the primitive cell, and ended within 0.03 Å of the higher symmetry of space group C222_1.", "Through its 2 O and 4 F, Ag shares edges with 4 Ag, and corners with 4 Ag (Ag–F–Ag 126 to 132°).", "The AgF in the mixture lies 20 meV per atom below a measured form, which is in space group Fm-3m (COD 9008598).", "Only estimates put some other structures of this formula higher, so one may still be lower. They rest partly on a stored DFT result in the DFT code's r²SCAN+D3, shifted by a fit to the scale of the DFT code's r²SCAN, and partly on a structure that a learned potential relaxed, and DFT didn't.", "The band gap is indirect, from a point near k = (0.23, 0.56, 0.17) to a point near k = (0, 0.65, 0.44). The least direct gap lies at a point near k = (0.26, 0.38, 0.29). Here k is in the reciprocal axes of the conventional cell."]}, "run_times": {"relaxation_and_ground_state": ["The learned potential PET-MAD, first guess at the structure, which DFT may not use (8 atoms): 16 s on 4 vCPUs (AMD EPYC).", "r²SCAN single point, 22 runs (8 atoms): from 7 s (108 k-points, light settings) to 33 s (320 k-points, spin-polarised) on 4 vCPUs (AMD EPYC), summing to 7.2 min.", "r²SCAN single point, 9 runs (spin-polarised): from 8 s (8 atoms, 180 k-points, light settings) to 24 s (16 atoms, 96 k-points, light settings) on 16 vCPUs (AMD EPYC), summing to 1.9 min.", "r²SCAN relaxation, 17 runs (8 atoms): from 9 s (384 k-points, 2 steps) to 85 s (196 k-points, spin-polarised, 25 steps) on 16 vCPUs (AMD EPYC), summing to 7.6 min.", "r²SCAN relaxation, 2 runs (8 atoms, 90 k-points, 6 steps): 12 to 15 s each on 4 vCPUs (AMD EPYC).", "r²SCAN single point with band energies, 3 runs (8 atoms, 324 k-points, spin-polarised): from 19 s (bands at 158 k-points) to 28 s (bands at 277 k-points) on 16 vCPUs (AMD EPYC), summing to 71 s.", "Together these used 3.4 vCPU-hours."]}}